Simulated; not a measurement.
{"property": "core-level binding energies and their shifts (XPS)", "surface": "hydroxylated wurtzite ZnO(0001), with 5.6 bridging OH per nm²", "species": "Hacac (acetylacetone (enol)), after a reaction on the surface. It is split into C5H7O2 (bonded to the surface's Zn) and H (bonded to the surface's O). Within the adsorbate 1 O–H bond opened. Within the slab 5 Zn–O bonds opened and 2 Zn–O bonds formed.", "structure_from": "r²SCAN+rVV10 in our DFT code relaxed it, after a search with a learned potential. That search was for the whole adsorbate and met this product on the way, so other products may lie lower, and the barrier to it wasn't calculated. In that functional it lies at -2.19 eV from the clean slab and the free adsorbate.", "series": ["Core levels of the products of the adsorption of Hacac on hydroxylated (0001) faces of semiconductors, changing the compound", "Core levels of the products of the adsorption of Hacac on hydroxylated crystalline oxides, changing the oxide"], "slab": "The slab was cut from the bulk crystal, with 4 bilayers, of which the lowest 2 are held. It has one OH for every two top Zn, at places that were sought with the learned potential PET-MAD and ranked in r²SCAN+rVV10. Its back has H on half of the O, which fills its bands. Here its cell has 20 H, 56 O, 48 Zn and 5 C in all, on 1.08 nm², which makes 0.92 of the added species per nm². The slab is undoped, so the field of the crystal's spontaneous polarisation isn't screened by carriers.", "definition": "A binding energy is the energy that takes one electron out of that atom's core shell, with the other electrons relaxed and the nuclei held, as in the main line of an X-ray photoelectron spectrum (XPS). It counts from the clean face's vacuum level, with the substrate's own lines held where they are on the clean face, as spectra are aligned in practice. A measured spectrum counts from the sample's Fermi level, and so lies several eV lower, so it's the distances between the lines here, the substrate's included, that compare with one. A shift is this line less the other, so that a positive one is a higher binding energy. Its initial-state part is the change in the depth of the shell's Kohn–Sham level without a hole, and its final-state part is the rest, which is negative where the hole is better screened. Satellites, multiplets and vibrations are left out.", "method": "Plane-wave PAW DFT in VASP 6.6.1, in r²SCAN, HSE06 and PBEsol, all on that one structure, with a cutoff of 450 eV, real-space projectors, Gaussian smearing of 0.05 eV, the Γ point, and the Coulomb kernel cut off across the vacuum. The PAW files are H, O, Zn and C. Each energy is the difference of two self-consistent total energies, with and without the hole (ΔSCF). The hole is spherical and has no spin, and the rest of the core is frozen. The runs have no spin. The electron leaves the slab. Our own classical correction turns the thin slab, with a hole in every cell, into a thick solid with one hole. It treats the hole as a charge in a layered dielectric (after Komsa and Pasquarello, Phys. Rev. Lett. 110, 095505, 2013), whose permittivity is the slab's own answer to a field in r²SCAN. With a hole the bands' fillings are held, with few or no empty bands, so VASP's warnings of too few bands and of their order are expected. The energy is minimised until a step gains under 3 meV, or for at most 16 steps (twice, if those still gain over 30), in PBEsol from the ground state's orbitals, and then in each other functional from the last one's. That aims at the state which grows out of the ground state, though where the hole pulls an empty level down, electrons can drift into it. Charges are Bader's, from critic2, and count the hole's own. They're only a rough guide to a shift, since a hole makes its atom's basin swell, and the border between two atoms of one element moves easily. So a species' gain of Bader electrons overstates what the hole draws from the slab, most of all where its atom is bonded to the surface. A bond here is a distance within about 0.4 Å of the sum of two covalent radii.", "scale": "The calculation gives only differences, so each functional is made to match one measured line of each element, which no shift depends on: O 1s at 539.9 eV in H2O gas (as given by Ozaki et al., 2016); C 1s at 290.84 eV in CH4 gas (as given by Wang and Chong, 2025); Zn 2p3/2 at 1021.8 eV from the Fermi level in zinc (as given by the X-Ray Data Booklet), with HSE06 made to match r²SCAN on ZnMe2 gas instead. ", "known_errors": "Our lab check was on OH, water and small molecules on oxides, half of them on TiO₂. r²SCAN missed 14 measured shifts between two lines of one element in one sample by 0.30 eV on average, or 11% of their mean size (HSE06 by 0.31 eV and PBEsol by 0.29 eV), and by 1.1 at most, and had the right sign in 14 of the 14 of 0.2 eV or more. It missed 4 distances between lines of unlike elements by 0.34 eV on average, or 0.16% (HSE06 by 0.26 eV and PBEsol by 0.53 eV), and by 0.5 at most. That met our own marks. The scale of Zn is set in a metallic crystal, and carries over to other materials less well. On such scales r²SCAN's binding energies of gases were off from measurements by -0.1 to +0.1 eV for Sn, -1.2 to -0.3 eV for Ti, -1.1 to -0.3 eV for Cr, +0.3 to +0.4 eV for Fe and +0.2 to +0.9 eV for Co (at most 0.3%), and no other element was tested. A distance between such a line and another element's has that error too, and shifts between like compounds should be surer. On the molecules by which we chose the PAW files, r²SCAN's shifts differed on average from those of all-electron PySCF, whose whole core relaxes, by 0.03 eV for O (2%; 8 molecules; 0.05 eV in the final-state part alone), 0.05 eV for C (1%; 10 molecules; 0.03 eV in the final-state part alone) and 0.14 eV for Zn (6%; 3 molecules; 0.29 eV in the final-state part alone). In tests on a few insulators and semiconductors, a line moved by 0.03 eV on average and 0.16 at most with the holes twice as far apart, at the same coverage (21 holes, in PBEsol); by 0.03 eV on average and 0.10 at most with a thicker slab (9 holes, in PBEsol); by 0.01 eV on average and 0.08 at most with a finer k-mesh (15 holes, in PBEsol); by 0.03 eV on average and 0.13 at most with a cutoff of 600 eV and exact projectors (9 holes, in r²SCAN). Between our thin slabs of one compound, the distance of the substrate's own lines from each other varies by up to about 0.4 eV (0.7 in SrTiO₃). No shift of a surface species from a free molecule was checked against measurements, and such a one also has the error of the face's vacuum level. The lines are for this coverage, and include the field of the species in the other cells. In three PBEsol tests outside metals, a quarter of the coverage moved a line by 0.14 to 0.37 eV, or 14 to 27% of the species' change to the vacuum level. A line also depends on its structure: bonds 0.02 Å shorter moved one molecule's Hf 4f by 0.22 eV.", "not_calculated": "The lines of 2 further sorts of atom in or beside the species.", "substrate": {"about": "Its own lines are of a hole on one atom near the clean slab's middle, which is only 5 Å under its outermost atoms, moved by their initial-state shifts to the mean of that element's atoms there.", "doubt": "This polar slab has a field of its own, which tilted the inner levels by about 0.14 eV a bilayer in a PBEsol test of one ending. That lowers the top's lines against the substrate's own by roughly 0.2 eV, which isn't taken out, and can be most of a shift.", "binding_energy_eV": {"Zn 2p3/2": {"r²SCAN": 1024.07, "HSE06": 1024.06, "PBEsol": 1024.09}, "O 1s": {"r²SCAN": 533.28, "HSE06": 533.11, "PBEsol": 533.52}}, "standard_deviation_of_those_atoms'_levels_in_r²SCAN_eV": {"Zn": 0.13, "O": 0.07}, "electronic_permittivity_in_the_slab's_middle_in_r²SCAN": 4.5, "change_of_the_vacuum_level_from_the_clean_face's_in_r²SCAN_eV": 0.31}, "lines": [{"line": "O 1s", "atom": "O1", "which_is": "O in C5H7O2, bonded to C, and to Zn of the surface", "atoms_like_it_with_itself": 2, "bond_lengths_ang": {"C": [1.26], "surface Zn": [2.01]}, "height_over_the_clean_face's_outermost_heavy_atom_ang": 0.6, "binding_energy_eV": {"r²SCAN": 534.96, "HSE06": 534.91, "PBEsol": 534.98}, "shifts": [{"from": "the substrate's own line", "eV": {"r²SCAN": 1.69, "HSE06": 1.8, "PBEsol": 1.45}, "initial-state_part_in_r²SCAN_eV": 0.82, "final-state_part_in_r²SCAN_eV": 0.87}, {"from": "free Hacac's O bonded to C", "eV": {"r²SCAN": -2.25, "HSE06": -2.27, "PBEsol": -2.35}, "initial-state_part_in_r²SCAN_eV": -0.84, "final-state_part_in_r²SCAN_eV": -1.41}], "in_r²SCAN": {"bader_charge_without_and_with_the_hole_e": [-1.24, -0.74], "species'_gain_of_bader_electrons_with_the_hole": 0.17, "range_of_the_like_atoms'_initial-state_shifts_from_this_one_eV": [0.0, 0.08], "correction_for_the_hole's_images_already_included_eV": 3.18}}, {"line": "C 1s", "atom": "C2", "which_is": "C in C5H7O2, bonded to O and 2 C", "atoms_like_it_with_itself": 2, "bond_lengths_ang": {"O": [1.28], "C": [1.4, 1.51]}, "height_over_the_clean_face's_outermost_heavy_atom_ang": 1.5, "doubt": "Its energy was slow to settle, probably as electrons drifted into a level that the hole pulls down. So every functional's value may include some or all of that transfer, and a measured line may be split, or lie higher. ", "binding_energy_eV": {"r²SCAN": 290.43, "HSE06": 290.71, "PBEsol": 290.33}, "shifts": [{"from": "free Hacac's C bonded to O and 2 C (the mean of 2 such atoms, at 292.87 eV in r²SCAN)", "eV": {"r²SCAN": -2.44, "HSE06": -2.33, "PBEsol": -2.52}, "initial-state_part_in_r²SCAN_eV": -0.82, "final-state_part_in_r²SCAN_eV": -1.62}], "in_r²SCAN": {"bader_charge_without_and_with_the_hole_e": [0.74, -0.37], "species'_gain_of_bader_electrons_with_the_hole": 0.27, "correction_for_the_hole's_images_already_included_eV": 3.22}}, {"line": "C 1s", "atom": "C3", "which_is": "C in C5H7O2, bonded to H and 2 C", "atoms_like_it_with_itself": 1, "bond_lengths_ang": {"H": [1.08], "C": [1.4, 1.41]}, "height_over_the_clean_face's_outermost_heavy_atom_ang": 2.0, "binding_energy_eV": {"r²SCAN": 287.87, "HSE06": 287.91, "PBEsol": 287.89}, "shifts": [{"from": "free Hacac's C bonded to H and 2 C", "eV": {"r²SCAN": -2.27, "HSE06": -2.25, "PBEsol": -2.35}, "initial-state_part_in_r²SCAN_eV": -0.9, "final-state_part_in_r²SCAN_eV": -1.37}], "in_r²SCAN": {"bader_charge_without_and_with_the_hole_e": [0.07, -1.24], "species'_gain_of_bader_electrons_with_the_hole": 0.17, "correction_for_the_hole's_images_already_included_eV": 3.31}}, {"line": "C 1s", "atom": "C4", "which_is": "C in C5H7O2, bonded to 3 H and C", "atoms_like_it_with_itself": 2, "bond_lengths_ang": {"H": [1.09, 1.09, 1.09], "C": [1.51]}, "height_over_the_clean_face's_outermost_heavy_atom_ang": 2.1, "binding_energy_eV": {"r²SCAN": 288.97, "HSE06": 289.07, "PBEsol": 288.87}, "shifts": [{"from": "free Hacac's C bonded to 3 H and C (the mean of 2 such atoms, at 291.05 eV in r²SCAN, which lie from 290.88 to 291.21)", "eV": {"r²SCAN": -2.08, "HSE06": -2.02, "PBEsol": -2.17}, "initial-state_part_in_r²SCAN_eV": -0.77, "final-state_part_in_r²SCAN_eV": -1.31}], "in_r²SCAN": {"bader_charge_without_and_with_the_hole_e": [0.01, -1.11], "species'_gain_of_bader_electrons_with_the_hole": 0.13, "range_of_the_like_atoms'_initial-state_shifts_from_this_one_eV": [0.0, 0.05], "correction_for_the_hole's_images_already_included_eV": 3.37}}, {"line": "Zn 2p3/2", "atom": "Zn5", "which_is": "surface Zn bonded to 3 O, and to O of the species", "atoms_like_it_with_itself": 2, "bond_lengths_ang": {"O": [1.93, 1.93, 1.95], "species O": [2.01]}, "height_over_the_clean_face's_outermost_heavy_atom_ang": -1.4, "binding_energy_eV": {"r²SCAN": 1024.23, "HSE06": 1024.28, "PBEsol": 1024.22}, "shifts": [{"from": "the substrate's own line", "eV": {"r²SCAN": 0.16, "HSE06": 0.22, "PBEsol": 0.13}, "initial-state_part_in_r²SCAN_eV": 0.07, "final-state_part_in_r²SCAN_eV": 0.09}], "in_r²SCAN": {"bader_charge_without_and_with_the_hole_e": [1.3, 1.9], "range_of_the_like_atoms'_initial-state_shifts_from_this_one_eV": [0.0, 0.19], "correction_for_the_hole's_images_already_included_eV": 2.91}}, {"line": "O 1s", "atom": "O6", "which_is": "surface O bonded to 2 H and Zn", "atoms_like_it_with_itself": 1, "bond_lengths_ang": {"H": [0.98, 1.0], "Zn": [2.06]}, "hydrogen_bonds": ["donated to O, 1.67 Å from the H", "donated to O, 1.85 Å from the H"], "height_over_the_clean_face's_outermost_heavy_atom_ang": 0.6, "binding_energy_eV": {"r²SCAN": 536.18, "HSE06": 536.18, "PBEsol": 536.08}, "shifts": [{"from": "the substrate's own line", "eV": {"r²SCAN": 2.91, "HSE06": 3.06, "PBEsol": 2.56}, "initial-state_part_in_r²SCAN_eV": 1.11, "final-state_part_in_r²SCAN_eV": 1.8}], "in_r²SCAN": {"bader_charge_without_and_with_the_hole_e": [-1.33, -0.85], "correction_for_the_hole's_images_already_included_eV": 3.08}}, {"line": "O 1s", "atom": "O7", "which_is": "surface O bonded to H and 2 Zn", "atoms_like_it_with_itself": 1, "bond_lengths_ang": {"H": [0.96], "Zn": [2.04, 2.21]}, "hydrogen_bonds": ["accepted from O, 1.67 Å from the H"], "height_over_the_clean_face's_outermost_heavy_atom_ang": 0.3, "binding_energy_eV": {"r²SCAN": 534.69, "HSE06": 534.63, "PBEsol": 534.74}, "shifts": [{"from": "the substrate's own line", "eV": {"r²SCAN": 1.41, "HSE06": 1.52, "PBEsol": 1.22}, "initial-state_part_in_r²SCAN_eV": 0.31, "final-state_part_in_r²SCAN_eV": 1.1}], "in_r²SCAN": {"bader_charge_without_and_with_the_hole_e": [-1.28, -0.84], "correction_for_the_hole's_images_already_included_eV": 3.02}}, {"line": "Zn 2p3/2", "atom": "Zn8", "which_is": "surface Zn bonded to 4 O", "atoms_like_it_with_itself": 2, "bond_lengths_ang": {"O": [1.94, 1.95, 1.99, 2.09]}, "height_over_the_clean_face's_outermost_heavy_atom_ang": -1.3, "binding_energy_eV": {"r²SCAN": 1024.52, "HSE06": 1024.59, "PBEsol": 1024.47}, "shifts": [{"from": "the substrate's own line", "eV": {"r²SCAN": 0.45, "HSE06": 0.53, "PBEsol": 0.38}, "initial-state_part_in_r²SCAN_eV": 0.27, "final-state_part_in_r²SCAN_eV": 0.18}], "in_r²SCAN": {"bader_charge_without_and_with_the_hole_e": [1.28, 1.85], "range_of_the_like_atoms'_initial-state_shifts_from_this_one_eV": [0.0, 0.08], "correction_for_the_hole's_images_already_included_eV": 2.88}}], "agreement_of_the_functionals": {"shifts_whose_sign_they_agree_on": 9, "shifts_whose_sign_they_disagree_on": 0, "their_mean_span": "0.21 eV, or 12% of the shifts' mean size"}, "clean_face's_top_atoms'_binding_energies_in_r²SCAN_eV": ["O bonded to H and 3 Zn, 0.0 Å deep: 534.63", "Zn bonded to 5 O, 1.1 Å deep: 1024.53", "Zn bonded to 4 O, 1.4 Å deep: 1024.38", "O bonded to 4 Zn, 1.7 Å deep: 533.29", "O bonded to 4 Zn, 2.1 Å deep: 533.06"], "structure": {"about": "In Å, with z along the outward normal. The atoms with lines are numbered, and the rest of the species and the slab's nearest atoms follow.", "cell_ang": [[11.174, 0.0, 0.0], [-5.587, 9.677, 0.0], [0.0, 0.0, 24.0]], "atoms": ["O1 0.00 0.00 0.00", "C2 2.76 -0.58 0.91", "C3 1.90 0.43 1.35", "C4 4.14 -0.69 1.50", "Zn5 -0.05 0.16 -2.01", "O6 0.23 -3.16 0.00", "O7 1.47 -5.47 -0.33", "Zn8 -2.93 1.66 -1.94", "O 2.45 -1.47 0.06", "C 0.58 0.66 0.90", "C -0.23 1.74 1.58", "H 4.37 0.11 2.20", "H 4.88 -0.69 0.69", "H 4.23 -1.65 2.02", "H 2.28 1.09 2.12", "H -1.05 1.26 2.12", "H 0.34 2.35 2.27", "H -0.69 2.37 0.81", "H 1.83 -6.03 0.37", "H 0.88 -2.44 0.17", "H 0.74 -4.02 0.07", "O -1.91 0.10 -2.53", "O 0.94 1.74 -2.53", "O -4.71 1.95 -2.64", "O 0.86 -1.46 -2.57", "O -1.88 3.31 -2.31", "Zn 2.71 -1.41 -1.96", "Zn 2.59 -4.78 -1.88", "Zn -0.18 -3.02 -2.01", "O -3.78 0.31 -0.59", "Zn -0.05 -6.21 -1.75", "O 0.78 -4.59 -2.63", "H 1.57 3.53 0.36", "H -6.54 1.96 0.40", "H -3.68 0.34 0.37", "Zn -5.67 0.44 -1.78", "O -6.57 1.94 -0.56", "O 1.63 3.49 -0.59", "Zn -3.12 -1.36 -1.73", "Zn 0.07 3.39 -1.95", "Zn -1.95 0.17 -4.47", "Zn 0.83 -1.42 -4.54"]}, "run_times": ["the ground state of a slab in VASP, in PBEsol and then r²SCAN and then HSE06, with its answer to a field (129 atoms): 2,468 s on 16 vCPUs (AMD EPYC).", "a core hole of a slab in VASP, in PBEsol and then r²SCAN and then HSE06, 8 runs (129 atoms): 869 to 1,786 s each on 16 vCPUs (AMD EPYC, Intel Xeon)."]}